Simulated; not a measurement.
{"formula": "La2Pd5Sn", "space_group": "I4mm", "property": "Mössbauer parameters", "of": {"nucleus": "119Sn"}, "method": {"name": "r²SCAN", "program": "dft", "known_error": "In our tests its isomer shifts missed 27 measured ones by 0.12 mm/s on average, and its splittings were typically a quarter off, and too large for tin(II)."}, "notes": ["The parameters are for atoms at rest. Velocities are for the γ ray of 23.87 keV. The splitting has the sign of eQVzz, for the excited level's tabulated quadrupole moment Q of −132 mb (Stone, IAEA, INDC(NDS)-0833, 2021).", "The isomer shift is against CaSnO₃ or SnO₂, from the density at the nucleus by a straight line that is fitted to the measured shifts of 27 sites. How well it ranks similar crystals hasn't been tested.", "Spin–orbit coupling is left out, which can move the gradients at and beside Sn. In our tests it moved some heavy elements' by next to nothing, and Bi's in Bi₂Se₃ by over half."], "values": {"sites": {"Sn": {"isomer_shift_mm_per_s": 1.71, "quadrupole_splitting_mm_per_s": -0.46, "Vzz_1e21_V_per_m2": 5.52, "asymmetry": 0, "Vzz_axis": "along c (towards a neighbouring Pd)"}}}, "structure": {"cell": {"a": 6.331, "c": 8.419}, "sites": [["La", "4b", 0, 0.5, 0], ["Pd", "2a", 0, 0, 0.0096], ["Pd", "8c", 0.2138, 0.2138, 0.2616], ["Sn", "2a", 0, 0, 0.6833]], "relaxed_in": "r²SCAN", "starting_structure": "a calculated one from the Alexandria database"}, "ground_state": {"method": "r²SCAN", "program": "dft", "energy_above_hull_meV_per_atom": 89, "magnetic_order": "none"}, "notes_on_the_results": {"notes": ["By Löwdin's projections, Sn's valence shell holds 1.37 s and 3.02 p electrons, of which the p orbital along the axis of Vzz holds 1.01 electrons, and the two across it 1.00 each on average. These counts move charge from anions to cations, so they compare only between sites with like neighbours, and to about 0.03 electron. In our tests an imbalance of under 0.2 electron followed the gradient poorly. In a few test crystals an s electron was worth about +3.6 mm/s of shift, and a p electron −0.4."]}, "run_times": {"this_property": ["r²SCAN single point with electric field gradients (8 atoms, 2,400 k-points): 23 s on 16 vCPUs (AMD EPYC).", "r²SCAN single point with electric field gradients (8 atoms, 1,152 k-points): 43 s on 4 vCPUs (AMD EPYC).", "r²SCAN single point (8 atoms, 8×8×8 k-mesh): 32 s on 4 vCPUs (AMD EPYC).", "Together these used 11 vCPU-minutes."]}}